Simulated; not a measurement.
{"formula": "BaCaMn2O5", "space_group": "P4/mmm", "property": "lattice thermal conductivity", "of": {"temperature_K": 600}, "method": {"name": "the phonons' Boltzmann equation with three-phonon, four-phonon and isotope scattering but none by spins, and wave-like tunnelling between branches, on forces from r²SCAN+U", "program": "The DFT code, phono3py 4.13 and FourPhonon 1.3, with our own scripts for the force constants", "known_error": "In our test of r²SCAN near 300 K on 7 crystals with such strongly damped phonons, it was typically a factor of 1.4 from the measured value, and mostly too low. None of those was a metal or a magnet, or held hydrogen."}, "notes": ["The crystal is taken as perfectly ordered, and any mixing of its elements on one kind of site, as in a solid solution, would usually lower the conductivity, and greatly if their masses differ widely.", "The conductivity is a mean over directions, for the perfect lattice as it is at 0 K, whether or not that survives to this temperature.", "The force constants were fitted to the forces in 46 randomly displaced supercells, with Born charges found by perturbation theory with PBEsol+U, on the crystal as relaxed in that, with a U of 3.9 eV on Mn.", "The forces are those of the antiferromagnetic state that was calculated, at 0 K. Heat that the spins carry is left out, and so is their scattering of phonons. That scattering would lower the lattice's part, above all where the spins are disordered. In our test at 300 K, MnF₂, MnO and MnTe, and NiO and Fe₂O₃ with a U, came out at 0.7 to 1.4 times their measured conductivities, but Cr₂O₃ at 3.4 times.", "The strongest bonds set the cubic forces' share, which says little of a loosely held atom.", "The carriers' medians are weighted by the heat that each mode carries, and that of the free path needn't be the product of the other two. These medians follow whichever modes still carry the heat, so more scattering can raise them.", "Branches are counted from the lowest at each wavevector.", "The phonons' mesh has 1,183 wavevectors, and a listed mode's share of the heat is that of all its equivalent wavevectors together. The modes nearest Γ also stand for the longer waves that the mesh misses, so their shares, and those of the lowest frequencies, depend on the mesh.", "Tunnelling between branches is in the conductivity, and is left out of the shares of the heat and of the medians.", "An element's sites are numbered in the order in which the structure lists them.", "The heat capacity and the diffusivity too are the vibrations' alone.", "Wavevectors q are in the reciprocal axes of the conventional cell.", "The remaining notes are on the crystal's structure and ground state.", "In our tests on oxides, the gap in r²SCAN with a U missed measured ones by 0.5 eV on average, and was about as often too wide as too narrow.", "r²SCAN+U can choose the wrong magnetic order, or give one to a crystal that really has none."], "caution": "Some of these results are doubtful; see the notes after them.", "structure": {"cell": {"a": 3.833, "c": 7.633}, "sites": [["Ba", "1a", 0, 0, 0], ["Ca", "1b", 0, 0, 0.5], ["Mn", "2h", 0.5, 0.5, 0.267], ["O", "1c", 0.5, 0.5, 0], ["O", "4i", 0, 0.5, 0.3009]], "relaxed_in": "r²SCAN+U (U = 1.7 eV on Mn)", "starting_structure": "a calculated one from the Alexandria database"}, "values": {"conductivity_W_per_m_K": 4.3, "conductivity_by_axis_W_per_m_K": {"a": 5.1, "b": 5.1, "c": 2.6}, "isotopically_pure_conductivity_W_per_m_K": 4.3, "conductivity_in_100_nm_grains_W_per_m_K": 3.5, "conductivity_by_axis_within_one_100_nm_grain_W_per_m_K": {"a": 4.2, "b": 4.2, "c": 2.1}, "frequency_below_which_heat_is_carried_in_100_nm_grains_cm-1": {"50%": 144, "90%": 318}, "percent_of_heat_by_the_lowest_three_branches_in_100_nm_grains": 43, "lattice_thermal_diffusivity_mm2_per_s": 1.4, "isochoric_heat_capacity_MJ_per_m3_K": 3.14, "heat_carriers": {"median_free_path_nm": 8.0, "median_speed_km_per_s": 3.3, "median_lifetime_ps": 2.9, "percent_of_heat_capacity_that_carries_half_the_heat": 1.6}, "frequency_below_which_heat_is_carried_cm-1": {"50%": 99, "90%": 299}, "percent_of_heat_by_frequency_cm-1": {"0 to 50": 26, "50 to 100": 25, "100 to 150": 10, "150 to 200": 15, "200 to 250": 8, "250 to 300": 7, "300 to 350": 4, "350 to 400": 2, "over 400": 4}, "percent_of_heat_by_branch": {"1": 12, "2": 21, "3": 20, "4": 6, "5": 7, "6": 6, "7 to 27": 28}, "modes_that_carry_the_most_heat": [{"branch": 2, "at": "q = (1/13, 0, 0)", "equivalent_wavevectors": 4, "frequency_cm-1": 34, "speed_km_per_s": 4.9, "lifetime_ps": 42, "percent_of_heat": 6.3}, {"branch": 3, "at": "q = (1/13, 0, 0)", "equivalent_wavevectors": 4, "frequency_cm-1": 48, "speed_km_per_s": 6.9, "lifetime_ps": 19, "percent_of_heat": 5.7}, {"branch": 3, "at": "q = (0, 0, 1/7)", "equivalent_wavevectors": 2, "frequency_cm-1": 36, "speed_km_per_s": 5.6, "lifetime_ps": 32, "percent_of_heat": 2.8}, {"branch": 3, "at": "q = (1/13, 0, 1/7)", "equivalent_wavevectors": 8, "frequency_cm-1": 57, "speed_km_per_s": 6.0, "lifetime_ps": 7.6, "percent_of_heat": 2.8}, {"branch": 1, "at": "q = (1/13, 0, 1/7)", "equivalent_wavevectors": 8, "frequency_cm-1": 35, "speed_km_per_s": 3.7, "lifetime_ps": 20, "percent_of_heat": 2.7}, {"branch": 2, "at": "q = (1/13, 0, 1/7)", "equivalent_wavevectors": 8, "frequency_cm-1": 39, "speed_km_per_s": 4.4, "lifetime_ps": 12, "percent_of_heat": 2.3}, {"branch": 3, "at": "q = (1/13, 1/13, 0)", "equivalent_wavevectors": 4, "frequency_cm-1": 74, "speed_km_per_s": 6.6, "lifetime_ps": 8.3, "percent_of_heat": 1.9}, {"branch": 3, "at": "q = (1/13, 1/13, 1/7)", "equivalent_wavevectors": 8, "frequency_cm-1": 77, "speed_km_per_s": 5.7, "lifetime_ps": 5.4, "percent_of_heat": 1.6}], "heat_capacity_weighted_anharmonic_linewidth_percent_of_frequency": 4.3, "cubic_forces_at_classical_thermal_displacements_percent_of_harmonic": 22, "four_phonon_percent_of_heat_carrying_phonons_scattering": 13, "tunnelling_percent_of_conductivity": 12}, "ground_state": {"method": "r²SCAN+U", "program": "dft", "energy_above_hull_meV_per_atom": 8, "magnetic_order": "antiferromagnetic"}, "notes_on_the_results": {"notes": ["The conductivity would be 14% higher without four-phonon scattering, and unchanged in the relaxation-time approximation.", "Our own correction for the longest sound waves, which phono3py's mesh samples poorly, gives 11% of the conductivity.", "The grains' walls are taken to scatter every phonon. The conductivity in grains includes 0.50 W/(m K) of tunnelling, which was calculated again with the walls' scattering added to the modes' widths. The values by axis within one grain include tunnelling.", "Tunnelling isn't calculated again for the mean values without four-phonon scattering and with one isotope of each element, but is held at 0.50 W/(m K).", "By the fitted force constants, the lowest optical mode at Γ is 122 cm⁻¹, moving the atoms mostly perpendicular to c, with 59% of its kinetic energy on Ba, 16% on Ca, 13% on Mn and 12% on O (12% on O2); and the lowest mode of the waves that double the cell, at Z, is 60 cm⁻¹, moving the atoms mostly perpendicular to c, with 68% of its kinetic energy on Ba, 19% on Mn and 13% on O. A mode can be low because its atoms are heavy, so these shares needn't show which atom is held most loosely.", "At 600 K its phonons are strongly damped. Heat then also shifts their frequencies, which is left out, and can change the value by a third or more.", "A separate calculation of its harmonic spectrum, by frozen waves, found no imaginary mode at its own wavevectors.", "The remaining notes are on the crystal's structure and ground state.", "In rougher runs, whose k-points may differ, another magnetic order lies only 2.9 meV per Mn above the one that is given, and has a gap in r²SCAN+U that is about 1.3 eV narrower."]}, "run_times": {"this_property": ["Drawing of randomly displaced supercells: 1 s on 4 vCPUs (AMD EPYC).", "r²SCAN+U single point, 50 runs (spin-polarised): from 21 s (54 atoms, 12 k-points) to 2.3 min (90 atoms, 9 k-points) on 16 vCPUs, summing to 38 min.", "PBEsol+U single point, 5 runs (18 atoms, spin-polarised): from 7 s (36 k-points, light settings) to 14 s (245 k-points) on 4 vCPUs, summing to 47 s.", "PBEsol+U search for the lowest filling of the orbitals, 2 runs (18 atoms, 18 k-points, spin-polarised, light settings): 5 to 7 s each on 4 vCPUs (Intel Xeon).", "PBEsol+U relaxation (18 atoms, 36 k-points, spin-polarised, 6 steps): 16 s on 4 vCPUs (Intel Xeon).", "PBEsol+U single point with band energies (18 atoms, 245 k-points, bands at 39 k-points, spin-polarised): 11 s on 16 vCPUs (AMD EPYC).", "PBEsol+U single point with band energies (18 atoms, 245 k-points, bands at 3 k-points, spin-polarised): 19 s on 4 vCPUs (Intel Xeon).", "PBEsol+U DFPT permittivity and Born charges with their ground state (18 atoms, 96 k-points, further k-points of its own for the field's response, spin-polarised): 26 s on 16 vCPUs (AMD EPYC).", "phono3py and FourPhonon, phonon Boltzmann transport with three-phonon scattering and randomly sampled four-phonon processes, after a fit of force constants to given forces (9 atoms, 1,183 three-phonon q-points): 2.9 min on 16 vCPUs (AMD EPYC).", "Together these used 11 vCPU-hours."]}}